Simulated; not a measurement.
{"material": "amorphous SiO₂/largely crystalline HfO₂ with an oxide layer of 50% Al and 50% W", "family": "dipole layers between amorphous silica and largely crystalline hafnia", "design": {"dopant": "Al", "codopant": "W", "share": 50}, "added_cations_1e14_per_cm2": {"Al": 3.63, "W": 3.63}, "method": "Learned potentials made this structure. NEP89 quenched the two films, and PET-MAD relaxed them, and then, with every mass set to 25 u, melted the middle of the stack at 5000 K, held it at 3200 K for 4.5 ps, cooled it to 1400 K in 9 ps and then to 100 K, and relaxed it. r²SCAN at 500 eV (PAW, Γ point, dipole correction) then relaxed it for up to 12 steps, towards 0.12 eV/Å. Atoms tagged 0 stayed where the potentials put them, and those tagged 2 moved as one body. The undoped stacks' and crystalline oxides' values were calculated beforehand in the DFT code, with the same PAW files. A threshold shift is the vacuum step of a blank, which is the same stack with a layer of HfO₂, less this stack's.", "check_against_measurements": "This method missed its check: for six elements, differences between mean shifts were 0.32 V off, where 0.25 was allowed and predicting no change gives 0.44. That supports a large change's direction, and not its size. The other quantities are unchecked. Measured with Al alone, in other stacks: +40 mV for each 10¹⁴/cm² (Suarez-Segovia et al., IEEE Electron Device Letters), and +0.12 V for 0.56 nm of its oxide (Zheng et al., IEEE Transactions on Electron Devices, 2022). No measured shift was compared for W.", "limits": "There is no silicon channel, gate metal or fixed charge, and the layer was put at the interface by hand. The potentials have no explicit long-range electrostatics. PET-MAD's energies favour large dipoles more than r²SCAN's do, so it probably exaggerates differences between layers. The slab's free faces can set its gap. The melt's height is fixed by an assumed volume for each oxide, which the added thickness mostly repeats.", "note": "This is one small glass. Its step scatters from glass to glass by 0.6 to 1.2 V, depending on the layer, so only the mean of many is a prediction. A state's shares are as the DFT code divides it among the atoms, and another division would give other shares.", "zero_of_the_shifts": "The blank only adds HfO₂ to HfO₂, which should shift nothing, yet its vacuum step lies 0.26 ± 0.05 V from that of the stack with no layer, for an unknown cause. So the zero of these shifts is unsure by about that much, and those from the blank were mostly more negative than the measured ones.", "threshold_shift_of_all_cells_V": {"mean": 0.095, "standard_error": 0.073, "cells": 124, "mean_from_the_stack_with_no_layer": 0.362}, "r2SCAN": {"vacuum_step_hafnia_less_silica_eV": -2.401, "slab_gap_eV": 2.379, "highest_filled_state_shares": {"Si": 0.0, "O": 0.94, "Hf": 0.0, "Al": 0.04, "W": 0.01}, "lowest_empty_state_shares": {"Si": 0.0, "O": 0.39, "Hf": 0.04, "Al": 0.0, "W": 0.57}, "threshold_shift_V": 0.606, "largest_force_left_eV_per_angstrom": 0.066, "dopants": {"Al": {"effective_coordination_number": 3.7, "oxygen_bond_angstrom": 1.748, "share_of_its_oxygens_on_Si": 0.23, "share_of_its_oxygens_on_Hf": 0.15}, "W": {"effective_coordination_number": 4.09, "oxygen_bond_angstrom": 1.788, "share_of_its_oxygens_on_Si": 0.06, "share_of_its_oxygens_on_Hf": 0.38}}, "Si_O_Si_bridges": 46, "oxygens_on_one_Si": 4, "O_O_bonds": 0}, "structure_from_the_learned_potentials": {"cell_angstrom": [10.5, 10.5, 30.0], "elements": "Si O O Si O O Si O O O O O O O O O O O Si Si O Si O O O O Si Si O O Si O O Si Si O Si O Si Si O O O O Si Si O O O O O O O Si Si O O O Si Si Si O O Si O O O Si O O O Si O O O O Hf O O O O Hf O O O O Hf O O O O O O Hf O Hf O O Hf O O O O Hf Hf Hf Hf Hf O Hf Hf Hf Hf O Hf Hf Hf O Hf O O O O Hf O Hf O O O O O O O O O O Hf O O Hf O Hf O O O O Al W O O O O O W O W O O O O O W O Al O Al O O Al O", "tags": "00100110100011011001000010011011101100100111100001101101110010010111010111121121111211222212122221221222112121112122112211122111221212221122211211111111111111111111111111", "positions_angstrom": [[9.808, 4.388, 6.198], [6.827, 3.411, 7.992], [9.561, 6.481, 12.268], [0.954, 9.727, 6.646], [6.502, 7.398, 5.65], [4.74, 6.697, 10.173], [2.944, 4.458, 9.261], [2.878, 5.903, 8.554], [8.64, 7.454, 9.986], [0.759, 0.532, 5.66], [5.803, 4.938, 6.202], [9.678, 7.114, 7.654], [4.703, 5.37, 12.502], [4.787, 0.51, 11.607], [9.866, 4.404, 7.813], [2.983, 8.337, 9.373], [9.898, 1.397, 12.025], [4.779, 7.23, 7.487], [6.358, 0.833, 6.634], [8.858, 0.374, 11.365], [8.28, 4.0, 5.804], [10.03, 7.358, 6.091], [0.396, 3.266, 5.706], [7.738, 0.859, 7.533], [6.204, 4.512, 10.361], [0.888, 8.255, 5.965], [6.811, 3.658, 6.396], [9.99, 6.908, 10.747], [2.728, 2.016, 11.738], [4.859, 0.7, 7.35], [0.102, 4.209, 9.212], [2.856, 7.305, 11.862], [5.893, 2.943, 12.368], [3.263, 0.778, 7.784], [5.826, 3.408, 9.248], [2.941, 4.824, 10.834], [3.914, 7.117, 8.83], [10.159, 9.804, 7.668], [6.014, 1.549, 11.494], [6.037, 6.415, 6.845], [4.265, 3.652, 8.811], [8.78, 3.822, 12.314], [6.05, 1.966, 9.925], [1.598, 3.699, 8.896], [3.806, 6.08, 11.39], [0.844, 1.93, 6.511], [7.196, 6.24, 8.004], [6.655, 10.052, 5.653], [10.175, 5.834, 5.524], [0.778, 3.536, 12.698], [0.084, 5.623, 9.994], [2.39, 1.992, 7.074], [0.635, 8.045, 10.724], [3.272, 0.719, 11.02], [7.415, 8.677, 6.047], [9.269, 9.457, 12.148], [9.978, 3.125, 10.204], [3.244, 0.892, 9.393], [9.21, 0.554, 8.18], [8.287, 7.394, 8.422], [10.071, 2.992, 11.828], [6.299, 2.237, 5.789], [8.869, 8.301, 5.403], [2.213, 8.409, 10.823], [10.222, 1.77, 7.71], [7.079, 5.586, 12.546], [7.36, 0.723, 11.828], [6.008, 4.532, 11.979], [7.6, 8.695, 7.689], [9.013, 0.294, 9.765], [2.43, 9.941, 7.314], [8.603, 5.3, 12.929], [8.33, 3.012, 19.618], [6.286, 7.925, 20.236], [6.314, 5.457, 20.954], [6.248, 9.004, 24.586], [6.401, 4.175, 19.278], [2.781, 7.924, 20.462], [2.75, 9.007, 24.588], [7.906, 5.478, 18.916], [9.768, 8.13, 20.783], [9.849, 9.506, 19.23], [0.726, 3.138, 19.578], [4.494, 6.601, 22.584], [0.986, 5.562, 18.868], [9.55, 3.877, 17.113], [4.493, 2.603, 24.16], [9.746, 6.565, 24.545], [0.996, 9.326, 22.775], [2.746, 3.752, 24.597], [6.508, 0.206, 17.096], [6.244, 1.31, 24.531], [9.494, 6.585, 16.673], [2.747, 10.441, 23.054], [0.988, 1.356, 22.575], [6.248, 10.442, 23.058], [4.492, 1.351, 22.574], [0.804, 5.014, 15.276], [9.748, 10.445, 23.061], [9.748, 9.009, 24.592], [9.731, 5.509, 20.873], [4.497, 9.324, 22.769], [7.997, 1.354, 22.578], [4.498, 7.857, 24.164], [1.208, 1.429, 20.447], [7.799, 1.314, 20.489], [0.994, 2.603, 24.165], [2.568, 4.302, 19.184], [6.241, 3.752, 24.587], [0.978, 6.909, 20.434], [8.054, 6.835, 20.465], [9.713, 4.355, 18.968], [7.999, 7.858, 24.165], [4.386, 7.98, 18.548], [6.244, 5.192, 23.064], [2.745, 5.193, 23.07], [4.504, 6.802, 20.326], [3.08, 2.53, 19.986], [0.997, 7.86, 24.17], [9.744, 1.313, 24.535], [4.529, 5.122, 19.096], [2.745, 0.147, 20.972], [4.434, 0.0, 18.845], [9.746, 5.195, 23.071], [8.0, 6.604, 22.582], [2.673, 9.205, 18.643], [9.799, 0.508, 20.825], [6.179, 0.079, 20.974], [7.997, 4.077, 22.778], [8.0, 9.326, 22.772], [2.672, 5.41, 20.896], [2.747, 6.564, 24.541], [8.486, 7.937, 18.703], [2.742, 1.31, 24.526], [0.996, 4.079, 22.783], [6.25, 6.562, 24.535], [6.069, 9.234, 18.621], [9.877, 0.193, 14.575], [4.492, 4.075, 22.772], [7.994, 2.606, 24.164], [9.744, 3.754, 24.597], [4.488, 1.17, 20.49], [5.994, 2.531, 20.348], [0.992, 6.606, 22.587], [1.963, 1.478, 14.526], [6.092, 3.176, 17.517], [2.542, 8.394, 15.125], [2.532, 4.96, 15.495], [2.478, 9.451, 16.625], [9.508, 9.503, 17.071], [0.885, 8.354, 14.34], [3.108, 3.941, 14.178], [6.725, 2.004, 14.945], [5.9, 1.727, 16.409], [3.509, 9.528, 14.312], [9.822, 9.161, 13.898], [2.864, 4.224, 17.088], [2.363, 9.905, 11.363], [3.028, 6.695, 15.399], [4.155, 1.416, 16.119], [0.903, 8.189, 18.794], [8.504, 8.065, 16.794], [8.694, 5.286, 14.501], [3.001, 0.365, 15.279], [8.498, 8.338, 14.84], [9.627, 5.008, 15.86], [7.928, 10.362, 19.157], [6.7, 8.12, 16.948], [2.132, 2.594, 13.247], [1.093, 0.197, 18.912]]}, "structure_after_r2SCAN": {"cell_angstrom": [10.5, 10.5, 30.0], "elements": "Si O O Si O O Si O O O O O O O O O O O Si Si O Si O O O O Si Si O O Si O O Si Si O Si O Si Si O O O O Si Si O O O O O O O Si Si O O O Si Si Si O O Si O O O Si O O O Si O O O O Hf O O O O Hf O O O O Hf O O O O O O Hf O Hf O O Hf O O O O Hf Hf Hf Hf Hf O Hf Hf Hf Hf O Hf Hf Hf O Hf O O O O Hf O Hf O O O O O O O O O O Hf O O Hf O Hf O O O O Al W O O O O O W O W O O O O O W O Al O Al O O Al O", "tags": "00100110100011011001000010011011101100100111100001101101110010010111010111121121111211222212122221221222112121112122112211122111221212221122211211111111111111111111111111", "positions_angstrom": [[9.808, 4.388, 6.198], [6.827, 3.411, 7.992], [9.541, 6.49, 12.286], [0.954, 9.727, 6.646], [6.502, 7.398, 5.65], [4.749, 6.682, 10.164], [2.944, 4.461, 9.263], [2.878, 5.903, 8.554], [8.647, 7.462, 9.988], [0.759, 0.532, 5.66], [5.803, 4.938, 6.202], [9.678, 7.114, 7.654], [4.712, 5.354, 12.5], [4.81, 0.471, 11.581], [9.866, 4.404, 7.813], [2.984, 8.332, 9.388], [9.917, 1.404, 12.042], [4.779, 7.23, 7.487], [6.358, 0.833, 6.634], [8.883, 0.379, 11.375], [8.28, 4.0, 5.804], [10.03, 7.358, 6.091], [0.396, 3.266, 5.706], [7.738, 0.859, 7.533], [6.227, 4.499, 10.384], [0.888, 8.255, 5.965], [6.811, 3.658, 6.396], [9.984, 6.904, 10.762], [2.78, 2.006, 11.765], [4.859, 0.7, 7.35], [0.101, 4.213, 9.212], [2.892, 7.31, 11.876], [5.896, 2.909, 12.381], [3.263, 0.778, 7.784], [5.829, 3.412, 9.252], [2.947, 4.829, 10.838], [3.914, 7.117, 8.83], [10.159, 9.804, 7.668], [6.025, 1.527, 11.484], [6.037, 6.415, 6.845], [4.265, 3.652, 8.811], [8.829, 3.826, 12.346], [6.052, 1.967, 9.925], [1.598, 3.701, 8.905], [3.826, 6.077, 11.389], [0.844, 1.93, 6.511], [7.196, 6.24, 8.004], [6.655, 10.052, 5.653], [10.175, 5.834, 5.524], [0.832, 3.533, 12.702], [0.074, 5.622, 10.006], [2.39, 1.992, 7.074], [0.647, 8.028, 10.772], [3.288, 0.705, 11.02], [7.415, 8.677, 6.047], [9.296, 9.466, 12.171], [9.997, 3.128, 10.221], [3.241, 0.888, 9.397], [9.21, 0.554, 8.18], [8.287, 7.394, 8.422], [10.112, 2.998, 11.842], [6.299, 2.237, 5.789], [8.869, 8.301, 5.403], [2.224, 8.401, 10.839], [10.222, 1.77, 7.71], [7.081, 5.522, 12.639], [7.381, 0.721, 11.828], [6.017, 4.502, 12.001], [7.6, 8.695, 7.689], [9.03, 0.298, 9.774], [2.43, 9.941, 7.314], [8.626, 5.293, 12.976], [8.374, 3.101, 19.692], [6.348, 8.038, 20.324], [6.368, 5.572, 21.052], [6.302, 9.146, 24.69], [6.448, 4.274, 19.373], [2.844, 8.028, 20.52], [2.804, 9.149, 24.692], [7.962, 5.568, 19.02], [9.83, 8.243, 20.882], [9.913, 9.599, 19.316], [0.784, 3.247, 19.696], [4.549, 6.744, 22.688], [1.041, 5.658, 18.959], [9.633, 3.947, 17.202], [4.547, 2.746, 24.264], [9.8, 6.708, 24.649], [1.051, 9.468, 22.879], [2.8, 3.894, 24.701], [6.593, 0.412, 17.299], [6.298, 1.453, 24.635], [9.52, 6.639, 16.737], [2.801, 10.583, 23.158], [1.043, 1.498, 22.679], [6.303, 10.584, 23.162], [4.546, 1.493, 22.678], [0.873, 5.066, 15.365], [9.802, 10.588, 23.165], [9.802, 9.151, 24.696], [9.787, 5.621, 20.97], [4.552, 9.466, 22.873], [8.051, 1.497, 22.682], [4.552, 8.0, 24.268], [1.271, 1.526, 20.534], [7.859, 1.41, 20.583], [1.048, 2.746, 24.269], [2.618, 4.403, 19.276], [6.295, 3.894, 24.691], [1.035, 7.007, 20.522], [8.115, 6.943, 20.55], [9.764, 4.443, 19.05], [8.053, 8.0, 24.269], [4.466, 8.059, 18.618], [6.299, 5.334, 23.168], [2.799, 5.335, 23.174], [4.568, 6.91, 20.409], [3.137, 2.615, 20.028], [1.051, 8.002, 24.274], [9.799, 1.455, 24.639], [4.578, 5.227, 19.211], [2.804, 0.284, 21.109], [4.457, 0.074, 18.954], [9.801, 5.338, 23.175], [8.054, 6.746, 22.686], [2.726, 9.261, 18.662], [9.865, 0.622, 20.919], [6.229, 0.194, 21.08], [8.051, 4.22, 22.882], [8.055, 9.469, 22.876], [2.722, 5.518, 20.995], [2.801, 6.707, 24.645], [8.572, 8.0, 18.783], [2.797, 1.452, 24.63], [1.05, 4.221, 22.887], [6.304, 6.704, 24.639], [6.12, 9.347, 18.706], [10.028, 0.17, 14.582], [4.546, 4.217, 22.876], [8.049, 2.748, 24.268], [9.798, 3.897, 24.701], [4.535, 1.269, 20.582], [6.048, 2.624, 20.428], [1.047, 6.749, 22.691], [2.023, 1.52, 14.571], [6.077, 3.338, 17.594], [2.624, 8.428, 15.113], [2.603, 5.005, 15.542], [2.543, 9.462, 16.648], [9.596, 9.59, 17.156], [0.977, 8.335, 14.311], [3.15, 3.952, 14.24], [6.822, 2.126, 15.066], [5.95, 1.864, 16.504], [3.59, 9.579, 14.338], [9.91, 9.148, 13.896], [2.934, 4.332, 17.17], [2.365, 9.903, 11.377], [3.115, 6.73, 15.406], [4.239, 1.446, 16.151], [0.957, 8.263, 18.873], [8.582, 8.161, 16.868], [8.777, 5.291, 14.547], [3.075, 0.411, 15.296], [8.595, 8.393, 14.916], [9.688, 5.066, 15.93], [7.995, 10.421, 19.297], [6.78, 8.297, 17.021], [2.184, 2.606, 13.266], [1.184, 0.27, 19.017]]}, "run_times": ["melt and quench of 2 cells with the learned potential PET-MAD, 64 runs (170 atoms): 2,884 to 5,459 s each on 4 vCPUs (AMD EPYC).", "r²SCAN relaxation, 127 runs (170 atoms): 126 to 1,342 s each on 16 vCPUs (AMD EPYC, Intel Xeon).", "HSE06 single point, 4 runs (170 atoms): 478 to 1,537 s each on 16 vCPUs (AMD EPYC, Intel Xeon)."]}